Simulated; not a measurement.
{"formula": "K3AgU2S6", "space_group": "C2/m", "property": "relaxed structure and formation energy", "method": {"name": "r²SCAN+rVV10", "program": "dft", "known_error": "On compounds of Pa to Cm in our tests, with or without rVV10, it missed over 50 measured formation enthalpies by 0.07 to 0.08 eV per atom and 147 volumes by 2.2% on average. Its competing phases and elements may have used any of our builds. Put on one zero, their energies agreed within 0.13 meV per atom in nine of ten, but about one magnetic run in fifty ended in another state."}, "notes": ["A learned potential took the relaxation's first steps, and DFT finished it. No distortion of lower symmetry was looked for, except any that an order of spins or orbitals brings, so the crystal may be unstable against one.", "The values with spin–orbit coupling rest on a further run, with no atom moved and the spins started along c. All the others leave it out. With Pa to Cm we haven't tested the coupling's effect on the formation energy against measurement, and it can differ much between functionals and between programs.", "The hull is built from a list of measured and predicted phases of these elements, in the same method. Most of those were relaxed by a learned potential and then loosely by DFT, which in a few left the potential's cell as it was.", "In our tests the cohesive energies of 22 transition metals missed by 0.4 eV per atom on average, and a compound carries its elements' errors in proportion.", "In our tests the cohesive energies of Th to Cm missed by up to 1 eV per atom.", "A label such as K1 counts that element's sites, in the structure's order.", "The formation energy is relative to bcc K, fcc Ag, α-U and orthorhombic S₈.", "Our list of phases has no other structure of this formula, so none was compared.", "A partly filled 5f shell has several states in r²SCAN, and a calculation can end in one that is up to 0.1 eV per atom above the lowest, with another gap and another ranking of the magnetic orders.", "The moments on uranium are the spins alone, without the orbital moment, which opposes the spin and is usually as large or larger. The real moments on uranium, and their order, may be quite different, or they may vanish.", "Uranium has no stable isotope, so this crystal is radioactive.", "Its two gaps alone don't show whether spin–orbit coupling has inverted the bands.", "r²SCAN+rVV10 can give a metal moments that are too large, or that the real one lacks, and can choose the wrong order."], "caution": "Some of these results are doubtful; see the notes after them.", "values": {"formation_energy_eV_per_atom": -1.542, "energy_above_hull_meV_per_atom": 23, "cohesive_energy_eV_per_atom": 4.58, "band_gap_eV": 0.0, "states_at_fermi_level_per_eV_per_atom": 0.15, "unenhanced_sommerfeld_coefficient_mJ_per_K2_per_mol_of_atoms": 0.35, "density_g_per_cm3": 4.84, "volume_Å3_per_atom": 25.53, "magnetic_order": "ferromagnetic", "kind_of_order_is_decided_in_this_method": false, "net_moment_μB_per_formula_unit": 4.0, "formation_energy_with_spin_orbit_eV_per_atom": -1.546, "band_gap_with_spin_orbit_eV": 0.11, "dimensions_of_bonding": 3, "is_polar": false, "nearest_neighbours_Å": {"U–S": 2.71, "Ag–S": 2.85, "K–S": 3.08}, "neighbours": {"K1": "6 S (2 at 3.08 and 4 at 3.21 Å) [KS₆ octahedron, angles 77 to 103°]", "K2": "6 S (2 at 3.12, 2 at 3.15 and 2 at 3.20 Å) [KS₆ octahedron, angles 76 to 106°]", "Ag": "6 S (2 at 2.85 and 4 at 2.90 Å) [AgS₆ octahedron, angles 84 to 96°]", "U": "6 S at 2.71 Å [US₆ octahedron, angles 83 to 93°]", "S1": "2 U at 2.71 Å, 1 Ag at 2.85 Å and 3 K (1 at 3.08 and 2 at 3.15 Å)", "S2": "2 U at 2.71 Å, 1 Ag at 2.90 Å and 3 K (1 at 3.12, 1 at 3.20 and 1 at 3.21 Å)"}, "shortest_distances_of_other_pairs_Å": {"K–K": 3.79}, "lowest_mixture_of_other_formulas": [{"formula": "K2US3", "space_group": "C2/m", "share_of_atoms": 0.5, "formation_energy_eV_per_atom": -1.746, "structure_is_by_analogy": true}, {"formula": "KAgUS3", "space_group": "Cmcm", "share_of_atoms": 0.5, "formation_energy_eV_per_atom": -1.385, "structure_is_by_analogy": true}], "energy_above_that_mixture_meV_per_atom": 23}, "structure": {"cell": {"a": 6.979, "b": 12.091, "c": 7.614, "beta": 107.53}, "sites": [["K", "2a", 0, 0, 0], ["K", "4g", 0, 0.3433, 0], ["Ag", "2d", 0, 0.5, 0.5], ["U", "4h", 0, 0.1675, 0.5], ["S", "4i", 0.2169, 0, 0.7026], ["S", "8j", 0.246, 0.3229, 0.7082]], "relaxed_in": "r²SCAN+rVV10", "before_relaxation": {"source": "a calculated one from the Alexandria database", "space_group": "C2/m", "cell": {"a": 7.014, "b": 12.156, "c": 7.715, "beta": 107.48}, "sites": [["K", "2a", 0, 0, 0], ["K", "4g", 0, 0.3422, 0], ["Ag", "2d", 0, 0.5, 0.5], ["U", "4h", 0, 0.1674, 0.5], ["S", "4i", 0.2143, 0, 0.7006], ["S", "8j", 0.2457, 0.3223, 0.7045]]}}, "notes_on_the_results": {"notes": ["The states at the Fermi level are averaged over about 0.1 eV. Its bands overlap so little that this average may be what gives it most of them, so they and the Sommerfeld coefficient are only rough.", "Through its 6 S, Ag shares edges with 6 U. Through its 6 S, U shares edges with 3 Ag and 3 U. That count leaves out K.", "The magnetic order is undecided, since the lowest states are too close to rank with confidence.", "Any gap is under 0.05 eV, as the valence and conduction bands touch or nearly do. r²SCAN puts the filled 5f levels of uranium too high and the empty ones too low, which can close a gap, and then makes its magnetic order unreliable.", "Its bands, in r²SCAN+rVV10, touch or overlap only slightly, and that functional can close a real gap."]}, "run_times": {"relaxation_and_ground_state": ["The learned potential PET-OMat, first guess at the structure, which DFT may not use (12 atoms): 7 s on 4 vCPUs (Intel Xeon).", "r²SCAN+rVV10 single point (12 atoms, 40 k-points, spin-polarised): 84 s on 4 vCPUs (Intel Xeon).", "r²SCAN+rVV10 single point, 10 runs (spin-polarised): from 18 s (12 atoms, 160 k-points, light settings) to 3.9 min (24 atoms, 147 k-points) on 16 vCPUs, summing to 12 min.", "r²SCAN+rVV10 relaxation, 2 runs (12 atoms, spin-polarised): 43 s (135 k-points, 2 steps) and 68 s (80 k-points, 6 steps) on 16 vCPUs (AMD EPYC).", "r²SCAN+rVV10 single point, 10 runs (light settings): from 10 s (12 atoms, 108 k-points) to 86 s (24 atoms, 72 k-points, spin-polarised) on 16 vCPUs, summing to 6.1 min.", "r²SCAN+rVV10 single point with band energies, 4 runs (12 atoms, 294 k-points, spin-polarised): from 45 s (bands at 34 k-points) to 2.3 min (bands at 229 k-points) on 16 vCPUs, summing to 5.9 min.", "r²SCAN+rVV10 single point with density of states (12 atoms, 80 k-points, 640-point k-mesh for the density of states, spin-polarised): 28 s on 16 vCPUs (AMD EPYC).", "r²SCAN+rVV10+SOC single point with density of states (12 atoms, 80 k-points, 640-point k-mesh for the density of states): 7.2 min on 16 vCPUs (Intel Xeon).", "r²SCAN+rVV10+SOC single point with band energies, 2 runs (12 atoms, 80 k-points): 24 s (with a search for the band edges over many further k-points) and 47 s (bands at 15 k-points) on 16 vCPUs.", "Together these used 9.3 vCPU-hours."]}}